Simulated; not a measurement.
{"formula": "MgCdSeS", "space_group": "R3m", "property": "surface energy and band edges", "of": {"face": "(1 1 -2 0)", "termination": "MgCdSeS, with MgCdSeS at 2.07 Å beneath it as cut"}, "method": {"name": "r²SCAN+rVV10 on a slab, with HSE06 for the band edges that are marked so", "program": "dft", "known_error": "In our tests on ten faces, ionisation energies were on average 0.4 eV off in HSE06 and 0.8 in r²SCAN, and up to 1.1 and 1.7 too low (MgO), and seven faces' affinities 0.3 and 0.4 eV off on average, and up to 0.9 and 1.2; the surface energy is untested."}, "notes": ["The cut breaks 4.1 Cd–Se (2.61 Å) and 4.1 Mg–S (2.49 Å) bonds per nm², for the two new faces together.", "The slab is bare and stoichiometric. A learned potential (PET-OMat) chose its cut and starting positions, from which r²SCAN+rVV10 relaxed it, with its middle held. A reconstruction may have been missed.", "The remaining notes are on the crystal's structure and ground state.", "The gap in r²SCAN+rVV10 is typically 20 to 30% too narrow, by our tests."], "values": {"surface_energy_J_per_m2": 0.56, "ionisation_energy_eV": 5.92, "electron_affinity_eV": 4.06, "ionisation_energy_hse06_eV": 6.21, "electron_affinity_hse06_eV": 3.88, "gap_at_face_eV": 1.86, "tensile_surface_stress_averaged_over_directions_N_per_m": 0.3, "outer_atoms_move_out_from_slab_middle_A": {"Cd": -0.35, "Se": 0.41, "S": -0.15, "Mg": -0.56}}, "structure": {"cell": {"a": 4.15, "c": 20.441}, "sites": [["Mg", "3a", 0, 0, 0], ["Cd", "3a", 0, 0, 0.4907], ["Se", "3a", 0, 0, 0.8745], ["S", "3a", 0, 0, 0.3667]], "relaxed_in": "r²SCAN+rVV10", "starting_structure": "a calculated one from the Alexandria database", "slab": {"atoms": 40, "thickness_A": 20.8, "surface_cell": {"a": 7.19, "b": 7.22, "gamma": 70.6}}}, "ground_state": {"method": "r²SCAN+rVV10", "program": "dft", "energy_above_hull_meV_per_atom": 68, "magnetic_order": "none"}, "run_times": {"this_property": ["The learned potential PET-OMat, first guess at the structure, which DFT may not use (4 atoms): 8 s on 4 vCPUs (AMD EPYC).", "The learned potential PET-OMat, screening and relaxations of candidate slabs, 5 runs (at most 128 atoms): from 32 s (1 face) to 2.1 min (12 faces) on 16 vCPUs (Intel Xeon), summing to 5.3 min.", "r²SCAN+rVV10 relaxation in a fixed cell, 4 runs (cell with vacuum): from 13 s (28 atoms, 8 k-points, 6 steps) to 60 s (40 atoms, 9 k-points, 5 steps) on 16 vCPUs, summing to 1.9 min.", "r²SCAN+rVV10 single point, 13 runs (cell with vacuum): from 12 s (28 atoms, 9 k-points) to 4.2 min (40 atoms, 64 k-points) on 16 vCPUs, summing to 17 min.", "r²SCAN+rVV10 single point, 10 runs: from 10 s (4 atoms, 117 k-points) to 2.9 min (4 atoms, 2,112 k-points) on 4 vCPUs (Intel Xeon), summing to 8.9 min.", "r²SCAN+rVV10 single point with band energies, 2 runs (cell with vacuum): 22 s (28 atoms, 15 k-points, bands at 26 k-points) and 31 s (40 atoms, 9 k-points, bands at 20 k-points) on 16 vCPUs (AMD EPYC).", "r²SCAN+rVV10 single point with band energies, 2 runs (4 atoms, bands at 1 k-point): 7 s (64 k-points) and 8 s (108 k-points) on 4 vCPUs (Intel Xeon).", "HSE06 single point, 3 runs: from 8 s (4 atoms, 108 k-points) to 49 s (28 atoms, 4 k-points, cell with vacuum) on 16 vCPUs, summing to 79 s.", "Together these used 7.7 vCPU-hours.", "These runs were for 7 cuts of its faces together."]}}